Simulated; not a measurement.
{"series": "Crystals of Ti with 2 ligands bound by 1 N, 2 ligands bound by 2 O", "what_changes": "the ligands, or the crystal's form", "about": "These values are gathered from the members' own records, and the series may have further members that aren't given here. A pair of members is compared in the methods that have both. The methods disagree on it if two put it in opposite orders, each by more than any stated margin, and it's otherwise too close to tell if one is within that margin. Signs are counted likewise. A percentage is null where the mean size is within the margin. Agreement between methods doesn't show that they're right.", "quantities": [{"quantity": "the static energy of sublimation, in kJ/mol", "methods_and_checks": ["Plane-wave PAW DFT in VASP 6.6.1, at 520 eV, without spin–orbit coupling. rev-vdW-DF2 relaxed the crystal, with its cell and in its starting symmetry unless a mode at Γ proved clearly unstable, and the free molecule. r²SCAN-D4, r²SCAN+rVV10 and, in all but the dearest crystals, PBE0-D4 are single points on those structures. The compound is taken to stay this crystal and to evaporate whole: melting, other crystal forms, the loss of a ligand and decomposition weren't calculated, so a value doesn't show that it can be sublimed. In a check against measurements, rev-vdW-DF2 met our marks for enthalpies and temperatures, but missed our mark for changes between like compounds. They're mostly halides, carbonyls, cyclopentadienyls and β-diketonates, with no amide or alkoxide. Some vibrations, single points and gases' shapes were redone after its first scores. On 69 measured crystals the enthalpy's mean error was 13% in rev-vdW-DF2, 13% in r²SCAN-D4, 19% in r²SCAN+rVV10 and 11% in PBE0-D4, with biases of +8%, +3%, +17% and +3%. Part of that is the measurements', as two of one compound differ by 13% on average, in the 39 that have several. In rev-vdW-DF2 the change between 92 like pairs was off by 14 kJ/mol (81% of its mean size), with the right sign in 40 of the 53 changes of 10 kJ/mol or more. On 29, the kelvins at which a measured pressure is reached were off by 8%, 12%, 8% and 12%, in that order of methods, and the pressures by a mean 1.0, 1.6, 1.0 and 1.7 powers of ten. For the 16 metal-organics, hypothetical packings included, log10 of the calculated pressure over the measured one averaged +1.2, +1.9, +0.1 and +2.4, and 9 M(acac)3's entropies of sublimation were 12 to 20% too high, which r²SCAN+rVV10's high enthalpies offset. Hypothetical packings were off by 24% in 25 enthalpies and 15% in 6 temperatures, in rev-vdW-DF2. The worst temperature, ZrBr4's, was off by -44%."], "members": [{"member": "Ti(C11H19O4)2(NMe2)2 (C11H19O4 is CC(C)(C)OC(=O)C=C([O-])OC(C)(C)C; NMe2 is C[N-]C) in P-1, COD 7007227", "rev-vdW-DF2": 141.9, "r²SCAN-D4": 121.6, "r²SCAN+rVV10": 144.9, "PBE0-D4": 117.8}, {"member": "Ti(C11H19O4)2(NEt2)2 (C11H19O4 is CC(C)(C)OC(=O)C=C([O-])OC(C)(C)C; NEt2 is CC[N-]CC) in P-1, COD 7007228", "rev-vdW-DF2": 158.9, "r²SCAN-D4": 136.6, "r²SCAN+rVV10": 164.4, "PBE0-D4": 130.1}], "agreement": {"margin": 2.0, "all methods": {"on_each_member's_sign": {"agree": 2, "disagree": 0}, "on_each_pair's_order": {"agree": 1, "disagree": 0}}, "r²SCAN-D4 against rev-vdW-DF2": {"on_each_member's_sign": {"agree": 2, "disagree": 0}, "on_each_pair's_order": {"agree": 1, "disagree": 0}, "mean_difference": -21.3, "mean_absolute_difference_as_percent_of_the_mean_size": 14.2, "mean_absolute_difference_in_changes_between_members_as_percent_of_their_mean_size": 11.8}, "r²SCAN+rVV10 against rev-vdW-DF2": {"on_each_member's_sign": {"agree": 2, "disagree": 0}, "on_each_pair's_order": {"agree": 1, "disagree": 0}, "mean_difference": 4.25, "mean_absolute_difference_as_percent_of_the_mean_size": 2.8, "mean_absolute_difference_in_changes_between_members_as_percent_of_their_mean_size": 14.7}, "PBE0-D4 against rev-vdW-DF2": {"on_each_member's_sign": {"agree": 2, "disagree": 0}, "on_each_pair's_order": {"agree": 1, "disagree": 0}, "mean_difference": -26.5, "mean_absolute_difference_as_percent_of_the_mean_size": 17.6, "mean_absolute_difference_in_changes_between_members_as_percent_of_their_mean_size": 27.6}}}]}